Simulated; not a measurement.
{"formula": "Ca2LaZn2", "space_group": "P4/mbm", "property": "relaxed structure and formation energy", "method": {"name": "r²SCAN", "program": "dft", "known_error": "On alloys and other crystals with few anions or none in our tests, it missed measured formation enthalpies by 0.05 eV per atom and volumes by 1.5% on average. Its competing phases and elements may have used any of our builds. Put on one zero, their energies agreed within 0.13 meV per atom in nine of ten, but about one magnetic run in fifty ended in another state."}, "notes": ["The hull is built from a list of measured and predicted phases of these elements, in the same method. Most of those were relaxed by a learned potential and then loosely by DFT, which in a few left the potential's cell as it was.", "The states at the Fermi level are averaged over about 0.1 eV.", "The formation energy is relative to fcc Ca, double hcp La and hcp Zn.", "Our list of phases has no other structure of this formula, so none was compared."], "values": {"formation_energy_eV_per_atom": -0.198, "energy_above_hull_meV_per_atom": 60, "cohesive_energy_eV_per_atom": 2.41, "band_gap_eV": 0.0, "states_at_fermi_level_per_eV_per_atom": 0.68, "unenhanced_sommerfeld_coefficient_mJ_per_K2_per_mol_of_atoms": 1.6, "density_g_per_cm3": 4.04, "volume_Å3_per_atom": 28.78, "magnetic_order": "none", "dimensions_of_bonding": 3, "is_polar": false, "nearest_neighbours_Å": {"Zn–Zn": 2.45, "La–Zn": 3.06, "Ca–Zn": 3.33}, "neighbours": {"Ca": "6 Zn (4 at 3.33 and 2 at 3.41 Å), 5 Ca (1 at 3.65 and 4 at 3.99 Å) and 4 La at 3.76 Å", "La": "4 Zn at 3.06 Å and 8 Ca at 3.76 Å [cuboctahedron]", "Zn": "1 Zn at 2.45 Å, 2 La at 3.06 Å and 6 Ca (4 at 3.33 and 2 at 3.41 Å)"}, "lowest_mixture_of_other_formulas": [{"formula": "CaLaZn2", "space_group": "Fm-3m", "share_of_atoms": 0.8, "formation_energy_eV_per_atom": -0.322, "structure_is_from": "the Materials Project"}, {"formula": "Ca", "share_of_atoms": 0.2}], "energy_above_that_mixture_meV_per_atom": 60}, "structure": {"cell": {"a": 7.594, "c": 4.99}, "sites": [["Ca", "4g", 0.17, 0.67, 0], ["La", "2b", 0, 0, 0.5], ["Zn", "4h", 0.386, 0.886, 0.5]], "relaxed_in": "r²SCAN", "before_relaxation": {"source": "a calculated one from the Alexandria database", "space_group": "P4/mbm", "cell": {"a": 7.618, "c": 5.036}, "sites": [["Ca", "4g", 0.1716, 0.6716, 0], ["La", "2b", 0, 0, 0.5], ["Zn", "4h", 0.3837, 0.8837, 0.5]]}}, "notes_on_the_results": {"notes": ["DFT reaches this structure both by itself and after a learned potential has taken the relaxation's first steps. No distortion of lower symmetry was looked for, except any that an order of spins or orbitals brings, so the crystal may be unstable against one.", "No lower state came from starting with parallel or opposed spins."]}, "run_times": {"relaxation_and_ground_state": ["The learned potential PET-MAD, first guess at the structure, which DFT may not use (10 atoms): 13 s on 4 vCPUs (AMD EPYC).", "r²SCAN single point, 8 runs (10 atoms): from 16 s (128 k-points, light settings) to 32 s (175 k-points, spin-polarised, light settings) on 4 vCPUs (Intel Xeon), summing to 3.1 min.", "r²SCAN single point, 4 runs (spin-polarised, light settings): from 7 s (10 atoms, 175 k-points) to 26 s (20 atoms, 64 k-points) on 16 vCPUs, summing to 56 s.", "r²SCAN relaxation, 2 runs (10 atoms, 128 k-points): 7 s (2 steps) and 26 s (7 steps) on 16 vCPUs (Intel Xeon).", "r²SCAN relaxation (10 atoms, 48 k-points, 4 steps): 21 s on 4 vCPUs (Intel Xeon).", "r²SCAN single point with band energies (10 atoms, 160 k-points, bands at 98 k-points): 39 s on 16 vCPUs (Intel Xeon).", "Together these used 49 vCPU-minutes."]}}